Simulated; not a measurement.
{"formula": "TmTaO4", "space_group": "P2/c", "property": "refractive index and optical absorption", "method": {"name": "r²SCAN by independent particles, moved to HSE06's gap, without excitons, local fields, phonons or spin–orbit coupling", "program": "our DFT code"}, "notes": ["The 4f electrons of Tm are held in the core, so every transition from or to them is missing, and the real crystal can absorb light below these onsets.", "The onsets share the error of HSE06's gap. In our tests on 35 oxides of early transition metals to which it gave over 4 eV, HSE06's gap was always wider than the measured one, mostly an edge of absorption, by 1.0 eV on average.", "Coordinates of k are in the reciprocal axes of the conventional cell.", "The remaining notes are on the crystal's structure and ground state.", "Tm is calculated as trivalent, with its 4f electrons held in the core, so their moment and levels are left out. Its PAW file is pslibrary's, regenerated with an added f projector that was set by agreement with VASP.", "The gap in r²SCAN is usually too narrow, but the 4f levels that are left out, above all Pr's and Tb's, can really lie inside a wide gap, and make the real one narrower still.", "The ground state's values with spin–orbit coupling are our DFT code's without it, plus the changes that VASP finds in r²SCAN, since our DFT code can't add it with our PAW files that hold 4f electrons in the core."], "caution": "Some of these results are doubtful; see the notes after them.", "structure": {"cell": {"a": 5.058, "b": 5.388, "c": 5.244, "beta": 96.21}, "sites": [["Tm", "2e", 0, 0.2339, 0.25], ["Ta", "2f", 0.5, 0.6988, 0.25], ["O", "4g", 0.2485, 0.0793, 0.5942], ["O", "4g", 0.2647, 0.437, 0.9923]], "relaxed_in": "r²SCAN", "starting_structure": "a calculated one from the Materials Project"}, "values": {"refractive_index_at_long_wavelengths": 2.04, "electronic_permittivity": 4.17, "refractive_index_at_589_nm": 2.08, "refractive_index_at_589_nm_by_polarisation": {"at 15° from c": 2.03, "along b": 2.05, "at 21° from a": 2.14}, "birefringence_at_long_wavelengths": 0.106, "birefringence_at_589_nm": 0.114, "abbe_number": 44, "onset_of_direct_absorption_at_1_per_μm_eV": 6.13, "onset_above_band_gap_eV": 0.41, "onset_of_direct_absorption_at_10_per_μm_eV": 6.35, "direct_absorption_at_589_nm_per_μm": 0, "efficiency_of_an_ideal_solar_cell_0.5_μm_thick_by_direct_absorption_percent": 0.0}, "ground_state": {"method": "r²SCAN", "program": "our DFT code", "energy_above_hull_meV_per_atom": 0, "magnetic_order_without_4f_moments": "none"}, "notes_on_the_results": {"notes": ["Every transition is moved up by 1.13 eV, which makes the least direct gap 6.12 eV, as in HSE06. The band gap in HSE06 is 5.72 eV, and without phonons nothing is absorbed between the two.", "The transition across r²SCAN's least direct gap, at a point near k = (0, 0.07, 0), is weak: its Kane energy 2|p|²/m is 0.08 eV, as a mean over polarisations. That is summed over the 2 transitions within about 0.03 eV of the lowest. The first transition at that point whose mean Kane energy is 1 eV or more lies 1.02 eV higher.", "Some polarisation reaches 1 per μm at 6.12 eV, and at 6.25 eV all of them do, a spread of 0.13 eV. The first polarisation lies at 34° from c and the last at 47° from c, 81° apart.", "Up to 13 eV, the mean ε₂, smoothed, has peaks of 5.9 at 7.1 eV and 5.8 at 10.7 eV.", "Spin–orbit coupling, which is left out, narrows the least direct gap by an estimated 0.10 eV, and may move the onsets by as much."], "on_the_method": {"known_error": "We have no test with 4f electrons held in the core, and in our tests on 54 other crystals with direct gaps over 1.2 eV, it missed the refractive index measured below the gap by 3% on average."}}, "run_times": {"this_property": ["Our DFT code, HSE06 single point with band energies (12 atoms, 40 k-points, bands at 8 k-points): 44 s on 16 vCPUs (AMD EPYC).", "Our DFT code, r²SCAN single point with independent-particle optics, 2 runs (12 atoms, 126 k-points): 17 s (1 k-point for the optics, 42 empty bands) and 2.2 min (53 empty bands) on 4 vCPUs (AMD EPYC).", "Together these used 22 vCPU-minutes."]}}